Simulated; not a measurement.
{"formula": "K3LiP2O7", "space_group": "C222_1", "property": "Seebeck coefficient against doping and temperature", "of": {"carriers": "electrons"}, "method": {"name": "Boltzmann equation at a constant relaxation time, on r²SCAN's bands with spin–orbit coupling", "program": "The DFT code and BoltzTraP2 26.3.1", "known_error": "In our only tests with gaps over 1 eV in r²SCAN, on three oxides and TiCoSb, whose gaps reach 2.2 eV, it fell short of all 14 measured coefficients, typically by a third. Our checks add no k-points between the lines that a note describes, so a value can occasionally be off by several times what they show, above all where many bands cross near an edge, as in a supercell."}, "notes": ["Each mass is that of one parabolic band with as many electrons and the same conductivity or Seebeck coefficient.", "The values without an axis are for grains of all orientations side by side.", "While one sign of carrier conducts, the coefficient depends on how the relaxation time changes with energy, and not on its length. The second set of values has scattering in proportion to the density of states, which in doped crystals missed measurements by more, nearly always falling short, and sometimes had the wrong sign.", "The highest power factor is sought among the dopings of 10¹⁷ to 10²¹ per cm³ that give the coefficient the carriers' own sign, and leave the Fermi level within 0.5 eV of the gap.", "Doping only moves the Fermi level in the static crystal's bands, which is crude at 10²¹ per cm³. Phonon drag and polarons are left out, and whether the crystal can be so doped or so heated isn't calculated.", "The remaining notes are on the crystal's structure and ground state.", "The gap in r²SCAN is typically 20 to 30% too narrow, by our tests."], "caution": "Some of these results are doubtful; see the notes after them.", "structure": {"cell": {"a": 6.051, "b": 9.304, "c": 13.319}, "sites": [["K", "4a", 0.1345, 0, 0], ["K", "8c", 0.1201, 0.3437, 0.1234], ["Li", "4b", 0, 0.9892, 0.25], ["P", "8c", 0.134, 0.3078, 0.8447], ["O", "4b", 0, 0.6223, 0.25], ["O", "8c", 0.0192, 0.3235, 0.5659], ["O", "8c", 0.1577, 0.1001, 0.3523], ["O", "8c", 0.1865, 0.1521, 0.8187]], "relaxed_in": "r²SCAN", "starting_structure": "a calculated one from the Materials Project"}, "values": {"net_doping_per_cm3": [1e+18, 1e+19, 1e+20, 1e+21], "seebeck_coefficient_microvolt_per_K": {"300 K": [-408, -217, -71, null], "600 K": [-499, -303, -128, null], "900 K": [-552, -355, -171, null]}, "seebeck_coefficient_with_scattering_by_density_of_states_microvolt_per_K": {"300 K": [-364, -177, -47, null], "600 K": [-452, -258, -92, null], "900 K": [-504, -308, -129, null]}, "seebeck_coefficient_by_axis_microvolt_per_K": {"a": {"300 K": [-408, -217, -70, null], "600 K": [-498, -303, -127, null], "900 K": [-552, -355, -170, null]}, "b": {"300 K": [-408, -217, -71, null], "600 K": [-498, -303, -127, null], "900 K": [-552, -355, -170, null]}, "c": {"300 K": [-409, -217, -71, null], "600 K": [-499, -304, -129, null], "900 K": [-554, -357, -172, null]}}, "conductivity_over_relaxation_time_1e18_per_ohm_m_s": {"300 K": [0.054, 0.54, 5.2, null], "600 K": [0.053, 0.53, 5.2, null], "900 K": [0.052, 0.52, 5.1, null]}, "conductivity_over_relaxation_time_by_axis_1e18_per_ohm_m_s": {"a": {"300 K": [0.054, 0.54, 5.2, null], "600 K": [0.053, 0.53, 5.2, null], "900 K": [0.052, 0.52, 5.1, null]}, "b": {"300 K": [0.052, 0.51, 5.0, null], "600 K": [0.051, 0.5, 4.9, null], "900 K": [0.05, 0.49, 4.8, null]}, "c": {"300 K": [0.056, 0.56, 5.4, null], "600 K": [0.055, 0.55, 5.4, null], "900 K": [0.054, 0.54, 5.3, null]}}, "fermi_level_above_the_conduction_band_bottom_eV": {"300 K": [-0.06, 0.01, 0.14, null], "600 K": [-0.17, -0.04, 0.13, null], "900 K": [-0.3, -0.12, 0.1, null]}, "conductivity_mass_in_electron_masses": {"300 K": [0.52, 0.53, 0.54, null], "600 K": [0.53, 0.54, 0.55, null], "900 K": [0.54, 0.54, 0.55, null]}, "seebeck_mass_in_electron_masses": {"300 K": [0.52, 0.52, 0.52, null], "600 K": [0.52, 0.52, 0.53, null], "900 K": [0.53, 0.53, 0.53, null]}, "highest_power_factor_over_relaxation_time_1e10_W_per_m_K2_s": {"300 K": 3.0, "600 K": 8.4, "900 K": 15}, "doping_at_that_power_factor_per_cm3": {"300 K": 3e+19, "600 K": 1e+20, "900 K": 2e+20}, "seebeck_coefficient_at_that_power_factor_microvolt_per_K": {"300 K": -128, "600 K": -130, "900 K": -132}, "gap_of_these_bands_eV": 5.79}, "ground_state": {"method": "r²SCAN", "program": "dft", "energy_above_hull_meV_per_atom": 0, "magnetic_order": "none"}, "notes_on_the_results": {"notes": ["The bands have a gap of 5.79 eV, against a gap of 5.79 eV without spin–orbit coupling.", "The sums count the calculated bands' states within 1.2 eV of the band edges, with BoltzTraP2's limit on the Fermi function's argument (fd._FD_XMAX) set to 60. For the second set, our script finds the mean squared velocity at each energy in bins of 0.005 meV, on up to eight randomly shifted k-meshes.", "BoltzTraP2 interpolated the bands from 405 k-points that symmetry leaves distinct, and misses further points near the edges by about 1 meV. The crystal's lattice planes lie up to 13.3 Å apart, so each k-point near a band edge was put on a line of 16 across the zone, at right angles to those planes. As a check, the sums were repeated with lines of half as many, and with a Fourier series that is smoother from one line to the next, each time with other random shifts. That changes the given tables of Seebeck coefficients and conductivities by 2% or less, with a coefficient's size taken as at least 86 μV/K and at most 500.", "A null Seebeck coefficient at one doping is where the Fermi level would lie over 0.5 eV beyond the gap, which wasn't calculated."]}, "run_times": {"this_property": ["r²SCAN+SOC single point with band energies, 3 runs (26 atoms, 24 k-points): from 41 s (bands at 27 k-points) to 72 s (bands at 65 k-points) on 16 vCPUs, summing to 2.7 min.", "r²SCAN+SOC single point with band energies, 2 runs (26 atoms, 24 k-points): 5.1 min (bands at 153 k-points) and 8.8 min (bands at 152 k-points) on 16 vCPUs (Intel Xeon).", "BoltzTraP2, band interpolation and Boltzmann transport, 3 runs (26 atoms, 28 bands): from 32 s (217 irreducible k-points) to 39 s (405 irreducible k-points) on 4 vCPUs (AMD EPYC), summing to 1.8 min.", "Together these used 4.5 vCPU-hours."]}}